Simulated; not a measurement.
{"material": "amorphous Sc₂O₃ on monolayer MoSe₂", "family": "amorphous insulators on monolayer channels", "design": {"channel": "MoSe2", "host": "Sc", "guest": null, "share": 0.5, "nitrogen": 0}, "what": "one periodic stack of amorphous Sc₂O₃ and monolayer MoSe₂, with two interfaces", "formula": "Mo12Sc50H8O79Se24", "method": "A stack is periodic, with one perfect trigonal prismatic sheet of 12 formula units between the two faces of a film of the insulator. The film was melted and quenched alone by the learned potential PET-MAD, with every mass set to 25 u, and four hydrogens on each face, which extra anions balance (two H₂O in an oxide). Restraints kept it within 21 Å, the anions apart, and each hydrogen on an anion near its face. That potential, with D3's dispersion, laid the sheet on the film and set the stack's height. Then r²SCAN+rVV10 relaxed its atoms for up to about eight steps at Γ, and r²SCAN at one other k-point lined up the sheet and the film's middle by the potentials at their atoms. The insulator's edges are medians over 6 cells of the glass alone, which PET-MAD quenched and r²SCAN relaxed. They are from PBE0 with 1/ε∞ of exact exchange, in one snapshot of PET-MAD's zero-point and 300 K vibrations. The sheet is cut from the 2H crystal, as r²SCAN+rVV10 relaxes that. Its edges are the free sheet's in HSE06, each moved as spin–orbit coupling moves r²SCAN's. The code is our DFT code, but for the crystal, the spin–orbit shifts and the glass's ε∞, which are VASP's.", "check_against_measurements": {"summary": "This method failed its check, against 20 barriers for holes by photoemission on MoS₂ and WS₂ of one or more layers. A change of insulator was 1.31 eV off (root mean square), where 0.5 was allowed and predicting no change gives 1.28. The values were 1.0 eV off, and the worst, one each of TiO₂ and ZnO, 2.5 eV. Three changes of channel on silica were 0.95 eV off, against 0.57. Six conduction edges by internal photoemission were from 0.4 eV too low to 1.4 eV too high. These figures are from before hydrogen was tethered to the anions in the melt. The channel's gap, which the barrier for electrons subtracts, is unchecked, as are the density, the permittivity and the bonds.", "properties": {}}, "caveats": ["The barriers rest on the dipoles of the film's faces, which the potential and the assumed amount of hydrogen set, and the standard errors leave that out. The potential feels no long-range field, and nothing keeps a film unpolarised. So a stack's barriers are for the film's middle, between faces whose own can differ by 2 eV. An insulator that is grown on a sheet may meet it quite differently, and its screening of the sheet's gap isn't included.", "A stack has a gap if r²SCAN gives it over 0.3 eV at its one k-point. The others are averaged in, and the mean is unsound if they are the majority.", "By our own rule, a cell is partly crystallised if its cations' strongest Bragg peak is over half a perfect crystal's. Glassy ones have 0.15 to 0.4 of it, and some lie between.", "The hybrid's gaps of these glasses can miss those of real films by about 2 eV either way. Silica's is 9.9 eV against a measured 8.9 (Afanas'ev and Stesmans, 2000).", "The quick quench leaves defects in some films, such as molecules of water, or silicon with under four anions."], "this_stack": {"electron_barrier_ev": 2.519, "hole_barrier_ev": 1.459, "r2scan_gap_at_one_k_point_ev": 1.988}, "mean_of_all_stacks": {"electron_barrier_ev": 2.256, "hole_barrier_ev": 1.722, "percent_with_a_gap": 100.0}, "partly_crystallised": false, "strongest_bragg_peak_of_the_cations": 0.319, "closest_pair_across_without_hydrogen": {"atoms": "Se–O", "angstrom": 3.06}, "hydrogens_on_no_anion": 0, "quench_ps": 15.0, "structure_from_learned_potential": {"lattice_angstrom": [[11.46, 0.0, 0.0], [-5.73, 9.924, 0.0], [0.0, 0.0, 24.046]], "sites_fractional": [["Mo", 0.1657, 0.6532, 0.0707], ["Se", 0.8334, 0.3205, 0.0054], ["Se", 0.8339, 0.3216, 0.1412], ["Mo", 0.3326, 0.9885, 0.0717], ["Se", 0.9979, 0.6527, 0.0025], ["Se", 0.0008, 0.6547, 0.1395], ["Mo", 0.1658, 0.1553, 0.0715], ["Se", 0.8329, 0.8217, 0.0021], ["Se", 0.8342, 0.822, 0.1394], ["Mo", 0.3324, 0.4885, 0.0716], ["Se", 0.9999, 0.1554, 0.0026], ["Se", 0.9993, 0.1538, 0.1407], ["Mo", 0.5019, 0.8236, 0.0713], ["Se", 0.1659, 0.4871, 0.0022], ["Se", 0.1668, 0.4891, 0.1407], ["Mo", 0.4993, 0.3223, 0.0722], ["Se", 0.1668, 0.9884, 0.0023], ["Se", 0.1637, 0.9874, 0.1395], ["Mo", 0.6668, 0.6553, 0.0712], ["Se", 0.3328, 0.3224, 0.0033], ["Se", 0.3321, 0.3219, 0.1408], ["Mo", 0.8327, 0.9887, 0.0714], ["Se", 0.4998, 0.6556, 0.0026], ["Se", 0.5004, 0.6563, 0.1394], ["Mo", 0.6659, 0.1533, 0.0729], ["Se", 0.3333, 0.8216, 0.003], ["Se", 0.3328, 0.8204, 0.1393], ["Mo", 0.8326, 0.4882, 0.0723], ["Se", 0.5007, 0.1551, 0.004], ["Se", 0.4989, 0.1555, 0.1408], ["Mo", 0.9994, 0.8207, 0.0709], ["Se", 0.6661, 0.4873, 0.0029], ["Se", 0.6664, 0.4898, 0.141], ["Mo", 0.0016, 0.3212, 0.0723], ["Se", 0.6669, 0.99, 0.0026], ["Se", 0.667, 0.9877, 0.1411], ["O", 0.0632, 0.1262, 0.7237], ["Sc", 0.1186, 0.8178, 0.2853], ["Sc", 0.6883, 0.6013, 0.4074], ["Sc", 0.2267, 0.6054, 0.6303], ["O", 0.2359, 0.4635, 0.3723], ["Sc", 0.3313, 0.3776, 0.33], ["O", 0.4212, 0.2459, 0.778], ["O", 0.0412, 0.6758, 0.7656], ["O", 0.492, 0.5349, 0.3819], ["O", 0.6678, 0.9902, 0.5891], ["Sc", 0.6707, 0.3533, 0.3467], ["O", 0.8003, 0.6079, 0.8288], ["O", 0.505, 0.3079, 0.5679], ["Sc", 0.1697, 0.8143, 0.8293], ["O", 0.5246, 0.166, 0.6552], ["Sc", 0.5387, 0.8079, 0.6404], ["O", 0.5086, 0.1358, 0.464], ["O", 0.1507, 0.2395, 0.8319], ["Sc", 0.4615, 0.9131, 0.7481], ["O", 0.8384, 0.3523, 0.3637], ["O", 0.3127, 0.9654, 0.7601], ["O", 0.926, 0.8354, 0.5704], ["Sc", 0.8336, 0.7457, 0.3005], ["O", 0.0296, 0.1191, 0.5851], ["Sc", 0.3302, 0.437, 0.4435], ["O", 0.2641, 0.1316, 0.5285], ["Sc", 0.6358, 0.3879, 0.6333], ["O", 0.9291, 0.3358, 0.4628], ["O", 0.4102, 0.5385, 0.2749], ["Sc", 0.701, 0.1554, 0.6353], ["O", 0.0798, 0.665, 0.8793], ["Sc", 0.8223, 0.948, 0.576], ["Sc", 0.7793, 0.2405, 0.804], ["O", 0.998, 0.3798, 0.5752], ["O", 0.5443, 0.1473, 0.338], ["O", 0.9054, 0.6837, 0.4378], ["Sc", 0.1681, 0.8127, 0.6932], ["O", 0.262, 0.4352, 0.6115], ["O", 0.748, 0.563, 0.3331], ["O", 0.583, 0.0954, 0.7983], ["O", 0.412, 0.2385, 0.8827], ["Sc", 0.5353, 0.6985, 0.3302], ["O", 0.4186, 0.7674, 0.7983], ["O", 0.8388, 0.8948, 0.7774], ["O", 0.4102, 0.9534, 0.5509], ["O", 0.7732, 0.5703, 0.598], ["Sc", 0.9069, 0.7667, 0.7671], ["O", 0.833, 0.4892, 0.5132], ["O", 0.3112, 0.5984, 0.4719], ["Sc", 0.6425, 0.472, 0.7655], ["O", 0.8073, 0.382, 0.6506], ["O", 0.4009, 0.7056, 0.5816], ["Sc", 0.0576, 0.108, 0.4921], ["O", 0.1432, 0.7162, 0.3448], ["Sc", 0.936, 0.5312, 0.8376], ["O", 0.1096, 0.9862, 0.4453], ["O", 0.5248, 0.5214, 0.8153], ["Sc", 0.6307, 0.3204, 0.5041], ["O", 0.6678, 0.4128, 0.4257], ["O", 0.9931, 0.4161, 0.7921], ["O", 0.3289, 0.947, 0.8788], ["O", 0.003, 0.8382, 0.6907], ["O", 0.3032, 0.2546, 0.4086], ["Sc", 0.3191, 0.7651, 0.5139], ["O", 0.1027, 0.431, 0.6916], ["Sc", 0.1036, 0.4594, 0.5022], ["O", 0.3017, 0.967, 0.2517], ["O", 0.0921, 0.5999, 0.4429], ["Sc", 0.4777, 0.9852, 0.3908], ["Sc", 0.3517, 0.3388, 0.8263], ["Sc", 0.3806, 0.0909, 0.5845], ["O", 0.283, 0.2311, 0.6485], ["Sc", 0.7128, 0.8871, 0.4409], ["O", 0.3336, 0.7845, 0.6795], ["Sc", 0.3189, 0.1059, 0.4487], ["Sc", 0.375, 0.1304, 0.3029], ["Sc", 0.3601, 0.4306, 0.6813], ["O", 0.8548, 0.0035, 0.4953], ["O", 0.9517, 0.7353, 0.2459], ["O", 0.6779, 0.768, 0.265], ["Sc", 0.0442, 0.2851, 0.6284], ["O", 0.6782, 0.2131, 0.5554], ["Sc", 0.3773, 0.1623, 0.7011], ["Sc", 0.4295, 0.1062, 0.8273], ["O", 0.2862, 0.0139, 0.3683], ["Sc", 0.9558, 0.483, 0.7156], ["O", 0.2439, 0.9921, 0.6481], ["O", 0.4474, 0.4705, 0.5117], ["Sc", 0.5227, 0.666, 0.5298], ["O", 0.8888, 0.1504, 0.7908], ["O", 0.7693, 0.3951, 0.7651], ["O", 0.5205, 0.3976, 0.6922], ["O", 0.9886, 0.1289, 0.4004], ["O", 0.4743, 0.6369, 0.6918], ["O", 0.2261, 0.1861, 0.3021], ["Sc", 0.8206, 0.0212, 0.7215], ["Sc", 0.1108, 0.0725, 0.3671], ["Sc", 0.4551, 0.6294, 0.774], ["O", 0.0648, 0.9085, 0.8199], ["O", 0.7985, 0.3434, 0.8754], ["Sc", 0.5963, 0.0334, 0.515], ["Sc", 0.0856, 0.3178, 0.7663], ["Sc", 0.0171, 0.0513, 0.8056], ["O", 0.302, 0.8556, 0.4419], ["O", 0.6547, 0.7453, 0.5963], ["O", 0.1737, 0.3165, 0.4994], ["Sc", 0.1041, 0.8059, 0.4115], ["O", 0.0563, 0.6264, 0.6542], ["Sc", 0.866, 0.2092, 0.4031], ["Sc", 0.3153, 0.3189, 0.5605], ["Sc", 0.0751, 0.0271, 0.6523], ["O", 0.2978, 0.4335, 0.7607], ["Sc", 0.8146, 0.7341, 0.6449], ["O", 0.1473, 0.6303, 0.5546], ["O", 0.4471, 0.7974, 0.3601], ["O", 0.5475, 0.8376, 0.4891], ["O", 0.6239, 0.9631, 0.6998], ["O", 0.8694, 0.1856, 0.6712], ["O", 0.5016, 0.3424, 0.2963], ["Sc", 0.8387, 0.6818, 0.5192], ["O", 0.7552, 0.6282, 0.7176], ["O", 0.693, 0.7039, 0.4816], ["Sc", 0.8956, 0.489, 0.4319], ["Sc", 0.2504, 0.6461, 0.3904], ["O", 0.7172, 0.7835, 0.3716], ["O", 0.8543, 0.9309, 0.6578], ["Sc", 0.9298, 0.5087, 0.5887], ["O", 0.0191, 0.8761, 0.3393], ["O", 0.6777, 0.0471, 0.4219], ["H", 0.6501, 0.7448, 0.227], ["H", 0.3381, 0.9638, 0.2159], ["H", 0.5336, 0.4117, 0.2683], ["H", 0.3873, 0.5465, 0.2372], ["H", 0.3894, 0.2166, 0.9212], ["H", 0.8053, 0.3198, 0.9134], ["H", 0.3546, 0.9079, 0.9085], ["H", 0.7562, 0.6267, 0.8586]]}, "structure_after_r2scan": {"lattice_angstrom": [[11.46, 0.0, 0.0], [-5.73, 9.924, 0.0], [0.0, 0.0, 24.046]], "sites_fractional": [["Mo", 0.1224, 0.5086, 0.0682], ["Se", 0.791, 0.1763, 0.9992], ["Se", 0.7897, 0.1744, 0.1375], ["Mo", 0.2889, 0.8419, 0.0673], ["Se", 0.9557, 0.5088, 0.9997], ["Se", 0.9562, 0.5092, 0.1378], ["Mo", 0.121, 0.0061, 0.0691], ["Se", 0.7894, 0.6741, 0.9982], ["Se", 0.789, 0.6749, 0.1371], ["Mo", 0.2878, 0.3416, 0.0686], ["Se", 0.9566, 0.0083, 0.999], ["Se", 0.9539, 0.0064, 0.1378], ["Mo", 0.4546, 0.6751, 0.0668], ["Se", 0.1223, 0.3418, 0.9991], ["Se", 0.1219, 0.3423, 0.1378], ["Mo", 0.4562, 0.1755, 0.0691], ["Se", 0.1218, 0.8417, 0.9986], ["Se", 0.1228, 0.8401, 0.1373], ["Mo", 0.6228, 0.5085, 0.0679], ["Se", 0.2867, 0.1728, 0.0014], ["Se", 0.288, 0.1747, 0.1381], ["Mo", 0.7888, 0.8407, 0.0674], ["Se", 0.4546, 0.507, 0.9987], ["Se", 0.456, 0.5097, 0.1363], ["Mo", 0.6242, 0.0089, 0.0676], ["Se", 0.2876, 0.6752, 0.9978], ["Se", 0.2895, 0.6759, 0.1367], ["Mo", 0.7893, 0.3419, 0.0689], ["Se", 0.4575, 0.0104, 0.9995], ["Se", 0.4577, 0.0077, 0.1363], ["Mo", 0.956, 0.6754, 0.0682], ["Se", 0.6222, 0.341, 0.9996], ["Se", 0.6228, 0.3428, 0.138], ["Mo", 0.9566, 0.1751, 0.0684], ["Se", 0.6227, 0.8418, 0.9978], ["Se", 0.6213, 0.8404, 0.1355], ["O", 0.0724, 0.1658, 0.7255], ["Sc", 0.1301, 0.8569, 0.2852], ["Sc", 0.6991, 0.6384, 0.4085], ["Sc", 0.2386, 0.6454, 0.6322], ["O", 0.2502, 0.5059, 0.3731], ["Sc", 0.3413, 0.4161, 0.3309], ["O", 0.4396, 0.2894, 0.7781], ["O", 0.0522, 0.7157, 0.7681], ["O", 0.5038, 0.5738, 0.3839], ["O", 0.6812, 0.0319, 0.5899], ["Sc", 0.6807, 0.3876, 0.3485], ["O", 0.8084, 0.6442, 0.8294], ["O", 0.5137, 0.3463, 0.5692], ["Sc", 0.1764, 0.8512, 0.8315], ["O", 0.5366, 0.206, 0.656], ["Sc", 0.5511, 0.8483, 0.641], ["O", 0.5191, 0.1746, 0.4651], ["O", 0.1629, 0.2791, 0.8328], ["Sc", 0.4724, 0.9522, 0.748], ["O", 0.8491, 0.3892, 0.3658], ["O", 0.3232, 0.0056, 0.7602], ["O", 0.9377, 0.8746, 0.5715], ["Sc", 0.8446, 0.7805, 0.3012], ["O", 0.0407, 0.1589, 0.5862], ["Sc", 0.3422, 0.4757, 0.4442], ["O", 0.2735, 0.1697, 0.5292], ["Sc", 0.6477, 0.4277, 0.6333], ["O", 0.9414, 0.3751, 0.4643], ["O", 0.423, 0.5782, 0.2758], ["Sc", 0.7126, 0.1959, 0.6368], ["O", 0.0826, 0.7014, 0.8816], ["Sc", 0.8344, 0.9884, 0.5767], ["Sc", 0.7902, 0.2775, 0.8046], ["O", 0.0067, 0.4171, 0.5766], ["O", 0.5538, 0.182, 0.3378], ["O", 0.915, 0.7206, 0.4383], ["Sc", 0.1803, 0.8545, 0.6946], ["O", 0.273, 0.4756, 0.612], ["O", 0.7549, 0.5964, 0.3332], ["O", 0.5936, 0.1329, 0.7987], ["O", 0.4169, 0.2699, 0.8824], ["Sc", 0.5476, 0.7364, 0.3311], ["O", 0.4314, 0.8091, 0.8002], ["O", 0.8503, 0.9335, 0.7785], ["O", 0.4214, 0.9919, 0.5516], ["O", 0.7843, 0.6108, 0.5986], ["Sc", 0.9174, 0.8051, 0.7685], ["O", 0.8432, 0.5275, 0.5146], ["O", 0.3236, 0.6374, 0.4738], ["Sc", 0.6522, 0.5096, 0.7659], ["O", 0.8195, 0.4225, 0.6515], ["O", 0.4119, 0.7455, 0.5832], ["Sc", 0.0694, 0.1459, 0.4926], ["O", 0.1588, 0.7576, 0.3449], ["Sc", 0.9421, 0.5659, 0.8386], ["O", 0.1203, 0.0231, 0.4459], ["O", 0.5355, 0.5607, 0.8161], ["Sc", 0.6399, 0.3594, 0.5051], ["O", 0.6791, 0.4505, 0.4268], ["O", 0.0017, 0.4527, 0.7928], ["O", 0.3488, 0.9772, 0.8777], ["O", 0.0147, 0.8792, 0.6927], ["O", 0.3141, 0.2932, 0.4092], ["Sc", 0.3292, 0.8036, 0.5148], ["O", 0.116, 0.4721, 0.6928], ["Sc", 0.1153, 0.497, 0.5039], ["O", 0.3066, 0.011, 0.2496], ["O", 0.1046, 0.6412, 0.4443], ["Sc", 0.4905, 0.0235, 0.3922], ["Sc", 0.3639, 0.3772, 0.8265], ["Sc", 0.392, 0.1293, 0.5849], ["O", 0.2914, 0.2703, 0.65], ["Sc", 0.7218, 0.923, 0.4419], ["O", 0.3453, 0.825, 0.6812], ["Sc", 0.3293, 0.1445, 0.4493], ["Sc", 0.3849, 0.1702, 0.3042], ["Sc", 0.3723, 0.4717, 0.6816], ["O", 0.8659, 0.0397, 0.4958], ["O", 0.9632, 0.7704, 0.246], ["O", 0.6933, 0.8095, 0.2665], ["Sc", 0.0552, 0.3249, 0.6297], ["O", 0.6864, 0.2529, 0.5572], ["Sc", 0.3897, 0.204, 0.7013], ["Sc", 0.4393, 0.1427, 0.8261], ["O", 0.2954, 0.0537, 0.3691], ["Sc", 0.9662, 0.5218, 0.7163], ["O", 0.2554, 0.0325, 0.6491], ["O", 0.4588, 0.5083, 0.5126], ["Sc", 0.5317, 0.7039, 0.5306], ["O", 0.9001, 0.1875, 0.7933], ["O", 0.7808, 0.4342, 0.7668], ["O", 0.5316, 0.4377, 0.6919], ["O", 0.0035, 0.1705, 0.4027], ["O", 0.4845, 0.6776, 0.6937], ["O", 0.2359, 0.225, 0.3034], ["Sc", 0.8324, 0.0605, 0.7227], ["Sc", 0.1207, 0.1094, 0.3677], ["Sc", 0.4623, 0.6667, 0.7757], ["O", 0.0761, 0.9487, 0.8224], ["O", 0.8076, 0.3781, 0.877], ["Sc", 0.6084, 0.0731, 0.516], ["Sc", 0.0963, 0.3557, 0.7671], ["Sc", 0.0261, 0.0907, 0.8079], ["O", 0.3154, 0.8942, 0.4418], ["O", 0.6665, 0.7861, 0.5975], ["O", 0.1849, 0.3549, 0.5003], ["Sc", 0.1144, 0.8432, 0.4118], ["O", 0.0681, 0.6672, 0.6561], ["Sc", 0.8781, 0.2471, 0.4048], ["Sc", 0.3251, 0.3569, 0.5613], ["Sc", 0.0869, 0.0683, 0.6538], ["O", 0.3087, 0.4704, 0.7612], ["Sc", 0.8272, 0.7745, 0.6459], ["O", 0.1576, 0.6676, 0.5565], ["O", 0.4621, 0.8369, 0.3621], ["O", 0.5576, 0.8765, 0.4909], ["O", 0.6359, 0.0041, 0.7004], ["O", 0.882, 0.2287, 0.6746], ["O", 0.511, 0.3812, 0.3001], ["Sc", 0.8488, 0.7207, 0.5201], ["O", 0.7682, 0.6657, 0.718], ["O", 0.7023, 0.7419, 0.4826], ["Sc", 0.907, 0.5267, 0.4335], ["Sc", 0.2638, 0.6875, 0.3918], ["O", 0.7295, 0.8201, 0.3724], ["O", 0.8667, 0.9718, 0.6587], ["Sc", 0.943, 0.5499, 0.5894], ["O", 0.0297, 0.9115, 0.3397], ["O", 0.6893, 0.0857, 0.4242], ["H", 0.6712, 0.8048, 0.2276], ["H", 0.3636, 0.9995, 0.2234], ["H", 0.5603, 0.4653, 0.2805], ["H", 0.4396, 0.5734, 0.2369], ["H", 0.3735, 0.2326, 0.9176], ["H", 0.8052, 0.3489, 0.9146], ["H", 0.3988, 0.931, 0.8838], ["H", 0.7639, 0.6636, 0.8589]]}, "definitions": "The barrier for holes is the channel's valence edge less the insulator's, and that for electrons is the insulator's conduction edge less the channel's. By our own rule, the glass's valence edge passes over one filled level for every 20 anions, which in oxides usually puts it 0.2 to 0.7 eV under the highest, and with nitrogen can put it further. Its conduction edge passes over up to as many empty levels that are spread over fewer than ten atoms.", "run_times": ["r²SCAN and HSE06 on the channel in our DFT code, 2 runs (3 to 12 atoms): 10 to 58 s each on 16 vCPUs (AMD EPYC).", "melt, quench and vibrations of the glass with PET-MAD, 6 runs (105 atoms): 959 to 2,937 s each on 4 vCPUs (AMD EPYC, Intel Xeon).", "r²SCAN relaxation of the glass in our DFT code, 6 runs (105 atoms): 75 to 466 s each on 16 vCPUs (AMD EPYC, Intel Xeon).", "levels of the glass in our DFT code, once with HSE06 and twice with dielectric-dependent PBE0, 6 runs (105 atoms): 253 to 497 s each on 16 vCPUs (AMD EPYC).", "melt and quench of the film with PET-MAD, 16 runs (137 atoms): 1,564 to 3,142 s each on 4 vCPUs (AMD EPYC).", "relaxation of the sheet on the film with PET-MAD and D3, 16 runs (173 atoms): 269 to 439 s each on 4 vCPUs (AMD EPYC, Intel Xeon).", "r²SCAN+rVV10 relaxation of the stack in our DFT code, 16 runs (173 atoms): 77 to 180 s each on 16 vCPUs (AMD EPYC, Intel Xeon)."]}